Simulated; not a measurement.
{"material": "amorphous SiO₂/largely crystalline HfO₂ with an oxide layer of 50% Nb and 50% W", "family": "dipole layers between amorphous silica and largely crystalline hafnia", "design": {"dopant": "W", "codopant": "Nb", "share": 50}, "added_cations_1e14_per_cm2": {"Nb": 3.63, "W": 3.63}, "method": "Learned potentials made this structure. NEP89 quenched the two films, and PET-MAD relaxed them, and then, with every mass set to 25 u, melted the middle of the stack at 5000 K, held it at 3200 K for 4.5 ps, cooled it to 1400 K in 9 ps and then to 100 K, and relaxed it. r²SCAN at 500 eV (PAW, Γ point, dipole correction) then relaxed it for up to 12 steps, towards 0.12 eV/Å. Atoms tagged 0 stayed where the potentials put them, and those tagged 2 moved as one body. The undoped stacks' and crystalline oxides' values were calculated beforehand in the DFT code, with the same PAW files. A threshold shift is the vacuum step of a blank, which is the same stack with a layer of HfO₂, less this stack's.", "check_against_measurements": "This method missed its check: for six elements, differences between mean shifts were 0.32 V off, where 0.25 was allowed and predicting no change gives 0.44. That supports a large change's direction, and not its size. The other quantities are unchecked. No measured shift was compared for Nb. No measured shift was compared for W.", "limits": "There is no silicon channel, gate metal or fixed charge, and the layer was put at the interface by hand. The potentials have no explicit long-range electrostatics. PET-MAD's energies favour large dipoles more than r²SCAN's do, so it probably exaggerates differences between layers. The slab's free faces can set its gap. The melt's height is fixed by an assumed volume for each oxide, which the added thickness mostly repeats.", "note": "This is one small glass. Its step scatters from glass to glass by 0.6 to 1.2 V, depending on the layer, so only the mean of many is a prediction. A state's shares are as the DFT code divides it among the atoms, and another division would give other shares.", "zero_of_the_shifts": "The blank only adds HfO₂ to HfO₂, which should shift nothing, yet its vacuum step lies 0.26 ± 0.05 V from that of the stack with no layer, for an unknown cause. So the zero of these shifts is unsure by about that much, and those from the blank were mostly more negative than the measured ones. This layer's mean shift is negative from the blank and positive from the stack with no layer, so the calculation doesn't show which way it moves a threshold.", "threshold_shift_of_all_cells_V": {"mean": -0.251, "standard_error": 0.067, "cells": 125, "mean_from_the_stack_with_no_layer": 0.015}, "r2SCAN": {"vacuum_step_hafnia_less_silica_eV": -0.778, "slab_gap_eV": 2.509, "highest_filled_state_shares": {"Si": 0.0, "O": 0.95, "Hf": 0.05, "Nb": 0.0, "W": 0.0}, "lowest_empty_state_shares": {"Si": 0.01, "O": 0.38, "Hf": 0.06, "Nb": 0.17, "W": 0.39}, "threshold_shift_V": -0.762, "largest_force_left_eV_per_angstrom": 0.469, "dopants": {"Nb": {"effective_coordination_number": 4.89, "oxygen_bond_angstrom": 1.936, "share_of_its_oxygens_on_Si": 0.22, "share_of_its_oxygens_on_Hf": 0.56}, "W": {"effective_coordination_number": 5.19, "oxygen_bond_angstrom": 1.878, "share_of_its_oxygens_on_Si": 0.23, "share_of_its_oxygens_on_Hf": 0.45}}, "Si_O_Si_bridges": 42, "oxygens_on_one_Si": 12, "O_O_bonds": 0}, "structure_from_the_learned_potentials": {"cell_angstrom": [10.5, 10.5, 31.0], "elements": "Si O Si O O O O Si Si Si O Si Si O O O O O Si O O O Si Si O O Si O O Si Si O Si O O O O O Si O O Si O O O O O Si Si O O O O Si Si O O O O O O Si Si O O O O Si O Si O O O Hf Hf O Hf Hf O Hf Hf O O O O O O O O O Hf Hf Hf O O O O O O O Hf Hf Hf Hf O O O O Hf O O O Hf O O Hf O O O O O Hf O O O O O Hf O O O O Hf O Hf Hf Hf Hf O O O O O Hf O Nb O O O O O O O O O O Nb O W O O O O O Nb W O Nb W O O O O W", "tags": "111110010000110110011101010101100001001110000101001011000001110010111011222111211211211111222111121211121212111112122212112122121112111112111221111111111111111111111111111111", "positions_angstrom": [[6.376, 6.789, 9.942], [10.413, 10.435, 12.688], [0.234, 5.302, 9.962], [3.388, 1.876, 12.099], [7.148, 0.231, 10.092], [4.228, 0.771, 6.275], [3.615, 0.023, 8.629], [0.688, 6.497, 12.769], [8.544, 1.323, 6.39], [1.654, 8.799, 6.895], [7.317, 7.693, 6.372], [6.32, 3.353, 6.427], [10.341, 9.346, 13.865], [7.18, 3.2, 10.288], [10.498, 6.438, 8.816], [4.214, 5.206, 13.554], [6.978, 5.79, 11.069], [3.289, 8.769, 6.726], [4.272, 9.977, 7.244], [6.626, 8.316, 10.325], [0.226, 2.723, 17.811], [1.038, 9.849, 14.915], [1.027, 1.058, 6.106], [5.834, 3.025, 9.416], [3.034, 5.487, 8.292], [4.702, 2.048, 9.956], [7.544, 6.204, 7.014], [2.185, 6.773, 13.282], [8.376, 9.32, 8.255], [3.769, 1.02, 10.781], [7.884, 4.447, 11.076], [3.107, 3.1, 7.401], [0.102, 6.146, 7.236], [7.594, 2.522, 5.842], [7.888, 10.376, 5.975], [4.467, 3.008, 16.897], [9.104, 5.886, 6.707], [1.35, 9.315, 8.436], [0.218, 3.61, 13.436], [9.629, 0.589, 10.332], [10.436, 7.874, 13.181], [2.081, 4.222, 7.936], [1.308, 1.248, 7.712], [0.946, 4.78, 6.929], [2.177, 1.953, 5.328], [0.834, 5.983, 17.366], [8.712, 1.345, 8.035], [6.258, 9.717, 11.041], [7.343, 9.203, 6.975], [6.665, 4.953, 6.434], [8.029, 3.99, 12.618], [1.139, 9.95, 5.848], [4.676, 10.202, 11.054], [3.984, 5.38, 9.637], [8.544, 0.18, 9.159], [5.803, 9.532, 7.367], [6.145, 2.661, 7.905], [0.892, 7.412, 6.586], [7.179, 6.339, 8.593], [9.321, 4.668, 10.39], [1.2, 4.094, 9.352], [9.643, 1.112, 11.912], [2.012, 0.276, 8.823], [4.918, 3.121, 5.59], [0.844, 6.168, 11.183], [10.025, 1.533, 5.746], [2.176, 0.798, 10.327], [3.488, 6.515, 14.179], [5.231, 4.486, 9.219], [3.613, 2.255, 6.101], [4.724, 6.787, 9.906], [6.497, 9.494, 12.631], [2.103, 9.601, 23.823], [9.109, 7.929, 24.954], [0.37, 5.493, 23.345], [1.855, 8.288, 16.874], [9.215, 2.673, 22.825], [10.085, 9.689, 19.401], [9.118, 4.503, 23.851], [3.63, 4.521, 20.129], [7.517, 4.144, 20.153], [7.359, 6.684, 25.081], [4.333, 7.74, 17.294], [7.305, 0.926, 22.44], [5.607, 1.537, 24.528], [1.298, 0.352, 19.03], [7.567, 5.873, 21.343], [5.482, 3.199, 12.595], [8.982, 9.398, 14.73], [6.436, 2.229, 20.47], [3.85, 0.202, 24.361], [7.351, 0.201, 24.372], [5.606, 7.938, 24.947], [5.513, 4.373, 19.522], [3.9, 3.609, 22.025], [5.399, 0.284, 19.49], [9.247, 0.879, 20.124], [3.861, 9.124, 25.664], [0.417, 8.828, 21.008], [9.109, 1.533, 24.544], [7.348, 0.185, 20.488], [2.403, 3.187, 17.704], [0.305, 2.348, 19.864], [3.87, 5.496, 23.344], [2.421, 7.133, 19.206], [2.108, 1.537, 24.526], [0.377, 6.189, 21.405], [2.098, 7.03, 23.147], [9.005, 2.972, 16.513], [3.978, 1.129, 22.47], [1.705, 3.881, 19.538], [8.258, 8.965, 20.848], [2.086, 2.548, 22.811], [5.62, 4.51, 23.841], [9.24, 3.274, 20.67], [0.348, 0.199, 24.371], [5.6, 7.03, 23.141], [3.859, 6.682, 25.084], [7.583, 3.069, 18.199], [0.355, 9.119, 25.672], [3.204, 9.216, 21.026], [5.506, 9.421, 14.352], [7.349, 9.122, 25.672], [6.434, 9.126, 16.192], [2.118, 4.507, 23.842], [0.36, 6.678, 25.09], [7.346, 3.568, 22.335], [7.374, 5.494, 23.343], [0.45, 3.64, 22.358], [3.523, 6.047, 21.345], [1.843, 3.789, 13.129], [5.608, 9.602, 23.812], [5.687, 2.326, 18.516], [5.625, 0.787, 17.139], [3.195, 0.399, 20.114], [9.135, 7.135, 20.946], [5.614, 2.527, 22.733], [2.105, 7.933, 24.952], [1.936, 1.747, 20.951], [4.51, 7.751, 14.133], [0.246, 1.24, 22.651], [9.112, 7.026, 23.146], [9.103, 9.597, 23.826], [2.033, 7.649, 21.185], [3.859, 10.159, 15.421], [1.649, 10.121, 16.679], [10.355, 2.56, 12.205], [9.92, 7.683, 19.035], [3.445, 9.956, 18.157], [10.327, 9.955, 17.247], [2.411, 1.456, 16.546], [2.974, 6.13, 15.667], [3.66, 2.387, 19.146], [5.976, 8.468, 19.032], [10.259, 3.052, 14.871], [8.159, 1.287, 12.601], [4.346, 1.562, 15.617], [3.696, 2.768, 14.425], [9.582, 6.332, 17.65], [8.018, 9.966, 18.421], [8.424, 1.042, 16.22], [8.716, 5.627, 19.185], [5.772, 1.053, 14.347], [10.366, 5.22, 13.368], [8.377, 9.765, 16.55], [2.808, 6.779, 17.465], [3.311, 5.017, 17.999], [7.044, 2.574, 13.473], [3.619, 3.659, 12.669], [7.39, 3.168, 15.14], [8.876, 7.667, 16.714], [3.451, 4.616, 11.016], [8.916, 4.985, 16.65], [5.231, 9.452, 17.85]]}, "structure_after_r2SCAN": {"cell_angstrom": [10.5, 10.5, 31.0], "elements": "Si O Si O O O O Si Si Si O Si Si O O O O O Si O O O Si Si O O Si O O Si Si O Si O O O O O Si O O Si O O O O O Si Si O O O O Si Si O O O O O O Si Si O O O O Si O Si O O O Hf Hf O Hf Hf O Hf Hf O O O O O O O O O Hf Hf Hf O O O O O O O Hf Hf Hf Hf O O O O Hf O O O Hf O O Hf O O O O O Hf O O O O O Hf O O O O Hf O Hf Hf Hf Hf O O O O O Hf O Nb O O O O O O O O O O Nb O W O O O O O Nb W O Nb W O O O O W", "tags": "111110010000110110011101010101100001001110000101001011000001110010111011222111211211211111222111121211121212111112122212112122121112111112111221111111111111111111111111111111", "positions_angstrom": [[6.382, 6.775, 9.947], [10.605, 10.348, 12.481], [0.295, 5.3, 9.956], [3.494, 1.813, 12.131], [7.184, 0.244, 10.104], [4.228, 0.771, 6.275], [3.615, 0.023, 8.629], [0.892, 6.404, 12.724], [8.544, 1.323, 6.39], [1.654, 8.799, 6.895], [7.317, 7.693, 6.372], [6.32, 3.353, 6.427], [10.483, 9.249, 13.635], [7.236, 3.242, 10.258], [10.498, 6.438, 8.816], [4.462, 5.225, 13.39], [7.007, 5.798, 11.083], [3.289, 8.769, 6.726], [4.272, 9.977, 7.244], [6.639, 8.311, 10.283], [0.763, 2.706, 17.779], [1.281, 9.69, 14.598], [1.027, 1.058, 6.106], [5.873, 3.046, 9.414], [3.034, 5.487, 8.292], [4.757, 2.048, 9.961], [7.544, 6.204, 7.014], [2.328, 6.714, 13.384], [8.376, 9.32, 8.255], [3.817, 1.006, 10.772], [7.932, 4.468, 11.087], [3.107, 3.1, 7.401], [0.102, 6.146, 7.236], [7.594, 2.522, 5.842], [7.888, 10.376, 5.975], [4.952, 3.076, 16.807], [9.104, 5.886, 6.707], [1.35, 9.315, 8.436], [0.513, 3.544, 13.38], [9.705, 0.601, 10.247], [10.574, 7.772, 13.001], [2.081, 4.222, 7.936], [1.308, 1.248, 7.712], [0.946, 4.78, 6.929], [2.177, 1.953, 5.328], [1.433, 5.886, 17.315], [8.712, 1.345, 8.035], [6.294, 9.702, 11.016], [7.343, 9.203, 6.975], [6.665, 4.953, 6.434], [8.117, 3.98, 12.616], [1.139, 9.95, 5.848], [4.72, 10.179, 11.026], [4.01, 5.351, 9.627], [8.544, 0.18, 9.159], [5.803, 9.532, 7.367], [6.145, 2.661, 7.905], [0.892, 7.412, 6.586], [7.179, 6.339, 8.593], [9.384, 4.72, 10.445], [1.201, 4.062, 9.333], [9.846, 1.096, 11.816], [2.012, 0.276, 8.823], [4.918, 3.121, 5.59], [1.068, 6.097, 11.135], [10.025, 1.533, 5.746], [2.212, 0.818, 10.319], [3.739, 6.471, 14.127], [5.276, 4.505, 9.161], [3.613, 2.255, 6.101], [4.73, 6.761, 9.938], [6.625, 9.486, 12.583], [2.776, 9.603, 23.743], [9.782, 7.931, 24.873], [1.043, 5.495, 23.265], [2.538, 8.269, 16.586], [9.864, 2.671, 22.76], [10.808, 9.617, 19.424], [9.792, 4.505, 23.77], [4.246, 4.362, 20.089], [8.158, 4.098, 20.083], [8.033, 6.686, 25.001], [4.996, 7.656, 17.2], [8.012, 0.926, 22.358], [6.281, 1.539, 24.447], [1.893, 0.365, 19.367], [8.256, 5.846, 21.258], [5.684, 3.096, 12.566], [9.165, 9.358, 14.541], [7.075, 2.226, 20.397], [4.524, 0.204, 24.28], [8.025, 0.203, 24.292], [6.28, 7.94, 24.867], [6.126, 4.326, 19.502], [4.59, 3.607, 22.039], [6.039, 0.294, 19.502], [9.767, 0.822, 19.72], [4.535, 9.126, 25.583], [1.023, 8.695, 21.028], [9.783, 1.535, 24.463], [7.982, 0.198, 20.402], [2.859, 3.276, 17.605], [0.968, 2.25, 19.856], [4.543, 5.498, 23.263], [2.943, 7.323, 19.037], [2.782, 1.539, 24.445], [1.048, 6.125, 21.316], [2.772, 7.032, 23.066], [9.514, 2.903, 16.519], [4.685, 1.089, 22.37], [2.258, 3.862, 19.405], [8.97, 8.985, 20.649], [2.753, 2.613, 22.787], [6.293, 4.512, 23.76], [9.839, 3.127, 20.634], [1.022, 0.201, 24.29], [6.274, 7.032, 23.061], [4.533, 6.684, 25.004], [8.137, 3.079, 18.116], [1.028, 9.121, 25.592], [3.804, 9.228, 21.071], [5.775, 9.372, 14.358], [8.022, 9.124, 25.592], [6.875, 9.092, 16.101], [2.792, 4.509, 23.762], [1.033, 6.68, 25.01], [8.006, 3.567, 22.278], [8.048, 5.496, 23.263], [1.097, 3.633, 22.308], [4.104, 5.974, 21.213], [2.116, 3.773, 13.154], [6.282, 9.604, 23.731], [6.239, 2.311, 18.422], [6.034, 0.823, 17.052], [3.862, 0.423, 20.168], [9.833, 7.104, 20.865], [6.293, 2.52, 22.659], [2.779, 7.935, 24.872], [2.728, 1.969, 20.929], [4.71, 7.748, 14.072], [0.892, 1.203, 22.505], [9.786, 7.028, 23.065], [9.776, 9.599, 23.746], [2.723, 7.612, 21.095], [4.07, 10.16, 15.258], [2.136, 10.002, 16.198], [10.585, 2.519, 12.15], [10.538, 7.656, 18.933], [4.172, 9.849, 18.244], [10.968, 9.888, 17.214], [2.851, 1.387, 16.593], [3.448, 5.972, 15.644], [4.245, 2.377, 19.028], [6.342, 8.276, 19.234], [10.653, 2.958, 14.822], [8.396, 1.249, 12.567], [4.698, 1.584, 15.648], [4.006, 2.793, 14.449], [10.196, 6.275, 17.559], [8.044, 9.893, 18.201], [9.143, 0.926, 16.278], [9.428, 5.53, 19.108], [6.06, 1.02, 14.316], [10.563, 5.123, 13.295], [8.86, 9.639, 16.476], [3.462, 6.772, 17.396], [3.938, 5.08, 18.054], [7.317, 2.483, 13.503], [3.892, 3.594, 12.65], [7.829, 2.982, 15.154], [9.52, 7.684, 16.636], [3.56, 4.504, 10.977], [9.495, 4.968, 16.549], [5.924, 9.376, 17.987]]}, "run_times": ["melt and quench of 2 cells with the learned potential PET-MAD, 64 runs (174 atoms): 2,181 to 5,642 s each on 4 vCPUs (AMD EPYC, Intel Xeon).", "r²SCAN relaxation, 128 runs (174 atoms): 111 to 949 s each on 16 vCPUs (AMD EPYC, Intel Xeon).", "HSE06 single point, 4 runs (174 atoms): 442 to 530 s each on 16 vCPUs (AMD EPYC)."]}